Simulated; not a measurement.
{"formula": "PuPt2", "space_group": "Fd-3m", "property": "optical response and colour of a metal", "method": {"name": "r²SCAN", "program": "dft", "known_error": "In our tests on 21 metals, its reflectance near 633 nm missed the measured one by 4 percentage points in the median, but by 19 to 28 in copper, TiN and AuAl₂, and in an earlier test by 38 in VN."}, "notes": ["The spectrum is that of independent particles, without local fields or spin–orbit coupling. The free electrons' damping isn't calculated, but taken as 0.1 eV. The transitions between bands are smeared by 0.1 eV, and their lifetimes, which would smooth peaks and dips, are left out.", "A reflectance is a flat surface's at normal incidence, and the colour is that of its mirror reflection in daylight. They and ε are means over polarisations. The film is free-standing and has that mean ε, and the sunlight is AM1.5G. The sphere is far smaller than the wavelength, and a value for a range is a mean over photon energy.", "The lowest plasmon is taken as the first energy at which ε₁ rises through zero with an ε₂ under 2, or under 5 if that zero is sharp. The strongest peak of energy loss can lie far higher. Over 8 eV ε₁ often grazes zero, so the plasmon can be many eV wide, and another zero could have counted. Its energy hasn't been tested against measurement.", "The remaining notes are on the crystal's structure and ground state.", "A partly filled 5f shell has several states in r²SCAN, and a calculation can end in one that is up to 0.1 eV per atom above the lowest, with another gap and another ranking of the magnetic orders. In our tests, r²SCAN's volumes for metals with moments on plutonium ran from 6% too small to 10% too large.", "The ground state's moments on plutonium are the spins alone, without the orbital moments that spin–orbit coupling brings. The real moments on plutonium, and their order, may be quite different, and in many such metals they vanish.", "DFT can miss strong correlation in the 5f bands of plutonium, so the real states at the Fermi level may be quite different.", "r²SCAN can give a metal moments that are too large, or that the real one lacks, and can choose the wrong order."], "caution": "Some of these results are doubtful; see the notes after them.", "values": {"unscreened_plasma_energy_of_free_electrons_eV": 3.41, "lowest_plasmon_eV": 13.79, "interband_onset_eV": null, "reflectance_percent": {"450 nm": 57, "550 nm": 56, "633 nm": 56, "650 nm": 57}, "permittivity_at_633_nm": {"ε1": 0.4, "ε2": 24}, "interband_ε2": {"0.5 eV": 70, "0.75 eV": 55, "1 eV": 49, "1.25 eV": 38, "1.5 eV": 26, "2 eV": 23, "3 eV": 17, "5 eV": 7.9}, "colour_CIELAB": {"L*": 79, "a*": 0, "b*": -1, "C*": 1}, "sunlight_absorbed_by_an_opaque_piece_percent": 40, "daylight_through_a_10_nm_film_percent": 18, "width_of_hyperbolic_range_eV": null, "absorption_of_a_small_sphere_in_water_um2_per_um3": {"400 to 700 nm": 12, "700 to 1350 nm": 4.3}, "mean_interband_ε2_from_800_to_2500_nm": 46}, "structure": {"origin_choice": 2, "cell": {"a": 7.703}, "sites": [["Pu", "8a", 0.125, 0.125, 0.125], ["Pt", "16d", 0.5, 0.5, 0.5]], "relaxed_in": "r²SCAN", "starting_structure": "a measured one from the Crystallography Open Database"}, "ground_state": {"method": "r²SCAN", "program": "dft", "energy_above_hull_meV_per_atom": 0, "magnetic_order": "ferromagnetic", "kind_of_order_is_decided_in_this_method": false}, "notes_on_the_results": {"notes": ["The free electrons' plasma energy is 3.41 eV (3.5 at 45° from b, 3.4 at 45° from b and 3.2 along a). The mean ε₁ first rises through zero at 0.67 eV, but with an ε₂ of 63 that is too damped to count as a plasmon. The lowest zero that is sharp, or has little loss, is the plasmon at 13.79 eV.", "The mean ε₂ of the transitions between bands is already over 1 at 0.3 eV, the lowest energy that is looked at, so no onset is given. A clear window, in which it stays under 1 just above the plasmon, is looked for only where the plasmon lies under 5 eV.", "At 633 nm, by axis, ε is −0.26 + 23i at 45° from b, 0.62 + 25i at 45° from b and 0.86 + 24i along a.", "The absorption of a small sphere of it in water has no strong, clear peak between 0.5 and 5 eV, but rises to 65 μm² per μm³ by 5 eV. The sphere's plasmon needs ε₁ near −3.5 and a small ε₂.", "From 1.66 eV to 1.97 eV, ε₁ is negative for one polarisation and positive for another, and that is the widest of several such stretches. But to count as hyperbolic it has to be larger in size than ε₂ in both, and no such range is 0.05 eV wide. Within that stretch it comes nearest at 1.76 eV, where ε is −1.9 + 27i at 45° from b and 1.8 + 29i at 45° from b.", "These are the figures of the magnetic order that is given, and can change much with that order. The plasma energy and colour can be far off if the moments are false. Correlation, which makes the electrons of a narrow f band heavier, is left out, so the real plasma energies are probably lower. Its magnetic order, with its orbitals, has less symmetry than the structure, and so adds to any difference between polarisations. Domains, or warmth, would average that part out. r²SCAN misplaces the f levels of Pu, so the transitions from or to them are unreliable.", "The order of its spins splits polarisations that the structure makes alike, so its contrast between polarisations and any hyperbolic range may owe something to that order, and aren't given as values.", "The remaining notes are on the crystal's structure and ground state.", "The magnetic order is undecided, since an order that lay near or below parallel spins in rougher runs has no final run on this structure.", "A distortion to a lower symmetry strains the crystal by up to 0.5% and shifts atoms by up to 0.03 Å, which is averaged out in the structure that is given."]}, "run_times": {"this_property": ["r²SCAN single point with independent-particle optics (6 atoms, 9×9×9 k-mesh, 78 empty bands, spin-polarised): 59 min on 4 vCPUs (AMD EPYC)."]}}